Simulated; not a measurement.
{"formula": "ZnIn2SeS3", "space_group": "P2/m", "property": "relaxed structure and formation energy", "method": {"name": "r²SCAN+rVV10", "program": "dft", "known_error": "On layered crystals in our tests, it missed measured formation enthalpies by 0.08 eV per atom and volumes by 1.9% on average. Its competing phases and elements may have used one too. Put on one zero, their energies agreed within 0.13 meV per atom in nine of ten, but about one magnetic run in fifty ended in another state."}, "notes": ["A learned potential took the relaxation's first steps, and DFT finished it. No distortion of lower symmetry was looked for, except any that an order of spins or orbitals brings, so the crystal may be unstable against one.", "The hull is built from a list of measured and predicted phases of these elements, in the same method. Most of those were relaxed by a learned potential and then loosely by DFT, which in a few left the potential's cell as it was.", "A label such as In1 counts that element's sites, in the structure's order.", "The formation energy is relative to hcp Zn, fcc In, trigonal Se and orthorhombic S₈.", "Our list of phases has no other structure of this formula, so none was compared.", "The gap in r²SCAN+rVV10 is typically 20 to 30% too narrow, by our tests."], "values": {"formation_energy_eV_per_atom": -0.8, "energy_above_hull_meV_per_atom": 13, "cohesive_energy_eV_per_atom": 3.5, "band_gap_eV": 1.64, "gap_is_direct": false, "least_direct_gap_eV": 1.67, "density_g_per_cm3": 4.7, "volume_Å3_per_atom": 23.75, "magnetic_order": "none", "dimensions_of_bonding": 2, "is_polar": false, "nearest_neighbours_Å": {"Zn–S": 2.33, "Zn–Se": 2.42, "In–S": 2.45}, "neighbours": {"Zn": "2 S at 2.33 and 2.35 Å and 2 Se at 2.42 Å [ZnS₂Se₂ tetrahedron, angles 101 to 115°]", "In1 and In2": "6 S at 2.63 to 2.65 Å [InS₆ octahedron, angles 84 to 96°]", "In3": "3 S (2 at 2.45 and 1 at 2.55 Å) and 1 Se at 2.53 Å [InS₃Se tetrahedron, angles 106 to 113°]", "Se": "2 Zn at 2.42 Å and 1 In at 2.53 Å", "S1": "1 Zn at 2.33 Å and 2 In at 2.45 Å", "S2": "1 Zn at 2.35 Å and 3 In (1 at 2.63 and 2 at 2.64 Å)", "S3": "4 In (1 at 2.55, 2 at 2.64 and 1 at 2.65 Å)"}, "shortest_distances_of_other_pairs_Å": {"Zn–In": 3.9, "In–In": 3.91, "Zn–Zn": 3.91}, "lowest_mixture_of_other_formulas": [{"formula": "ZnIn2S4", "space_group": "Fd-3m", "share_of_atoms": 0.75, "formation_energy_eV_per_atom": -0.838, "structure_is_from": "the Materials Project"}, {"formula": "ZnIn2Se4", "space_group": "I-4", "share_of_atoms": 0.25, "formation_energy_eV_per_atom": -0.737, "structure_is_from": "the Materials Project"}], "energy_above_that_mixture_meV_per_atom": 13}, "structure": {"cell": {"a": 6.767, "b": 3.913, "c": 12.746, "beta": 99.95}, "sites": [["Zn", "2m", 0.235, 0, 0.7049], ["In", "1a", 0, 0, 0], ["In", "1e", 0.5, 0.5, 0], ["In", "2n", 0.2733, 0.5, 0.3124], ["Se", "2n", 0.3521, 0.5, 0.6216], ["S", "2m", 0.1041, 0, 0.3719], ["S", "2m", 0.2969, 0, 0.8918], ["S", "2n", 0.2013, 0.5, 0.1094]], "relaxed_in": "r²SCAN+rVV10", "before_relaxation": {"source": "a calculated one, made by putting other elements into a structure from the Materials Project or the Crystallography Open Database and relaxing it with the learned potential PET-OMat", "space_group": "P2/m", "cell": {"a": 6.857, "b": 3.972, "c": 13.429, "beta": 99.82}, "sites": [["Zn", "2m", 0.237, 0, 0.7166], ["In", "1a", 0, 0, 0], ["In", "1e", 0.5, 0.5, 0], ["In", "2n", 0.2713, 0.5, 0.2986], ["Se", "2n", 0.3551, 0.5, 0.6365], ["S", "2m", 0.1034, 0, 0.3563], ["S", "2m", 0.2977, 0, 0.8968], ["S", "2n", 0.2003, 0.5, 0.104]]}}, "notes_on_the_results": {"notes": ["Through its 2 Se and 2 S, Zn shares corners with 2 Zn (Zn–Se–Zn 108°) and 7 In. Through its 6 S, In1 shares edges with 6 In, and corners with 2 Zn and 4 In (In–S–In 122°). Through its 6 S, In2 shares edges with 6 In, and corners with 4 Zn and 2 In (In–S–In 120°). Through its 1 Se and 3 S, In3 shares corners with 4 Zn and 5 In (In–S–In 106 to 122°).", "The strongest bonds, judged by their lengths, form layers, and the shortest contact between those is S–S at 3.77 Å.", "No moments survive from a start with parallel spins.", "The band gap is indirect, from the zone-boundary point k = (0, 0, 0.5) to Γ. At their nearest, the two edges' k-points lie 0.25 Å⁻¹ apart. The least direct gap lies at Γ. Here k is in the reciprocal axes of the conventional cell."]}, "run_times": {"relaxation_and_ground_state": ["The learned potential PET-MAD, first guess at the structure, which DFT may not use (14 atoms): 11 s on 4 vCPUs (AMD EPYC).", "r²SCAN+rVV10 single point (14 atoms, 30 k-points, spin-polarised): 28 s on 4 vCPUs (AMD EPYC 7R43).", "r²SCAN+rVV10 relaxation, 2 runs (14 atoms): 44 s (30 k-points, 8 steps) and 47 s (120 k-points, 2 steps) on 4 vCPUs (Intel Xeon Platinum 8488C).", "r²SCAN+rVV10 single point with band energies, 2 runs (14 atoms, 30 k-points): 11 s (bands at 21 k-points) and 34 s (bands at 87 k-points) on 4 vCPUs (Intel Xeon 6975P-C).", "Together these used 12 vCPU-minutes."]}}